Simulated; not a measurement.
{"formula": "PdAu3Zn", "space_group": "P-1", "property": "Bader charges", "method": {"name": "r²SCAN, with Bader's analysis of the density", "program": "our DFT code", "known_error": "In our tests on over 100 crystals, our DFT code's and VASP's mean charges of an element differed by 0.01 e in the median, and by about 0.3 e at most, in perchlorates, where our DFT code's match a calculation with all the electrons."}, "notes": ["Sites are numbered by element in the order of the structure's list, and are given only where an element's atoms differ by 0.05 e or more.", "A Bader charge is not an oxidation state: in a salt it's usually smaller, and in an alloy it also counts how the atoms share the space.", "Our own script averages the atoms' charges, and gives any maximum of the density on a bond between two like atoms of a non-metal or metalloid to those atoms.", "Electrons between the atoms, as in an electride, count as an atom's unless the density has a maximum there.", "The values leave out spin–orbit coupling."], "values": {"mean_charges_e": {"Pd": -0.07, "Au": -0.21, "Zn": 0.69}, "charges_of_unlike_sites_e": {"Au1": -0.15, "Au2": -0.26, "Au3": -0.2}, "mean_basin_volumes_Å3": {"Pd": 15.8, "Au": 18.1, "Zn": 11.3}}, "structure": {"cell": {"a": 4.923, "b": 4.933, "c": 7.446, "alpha": 81.87, "beta": 72.69, "gamma": 70.49}, "sites": [["Pd", "2i", 0.1257, 0.28, 0.1873], ["Au", "2i", 0.0464, 0.7591, 0.3958], ["Au", "2i", 0.272, 0.7715, 0.0009], ["Au", "2i", 0.4575, 0.7436, 0.605], ["Zn", "2i", 0.3448, 0.2528, 0.8015]], "relaxed_in": "r²SCAN", "starting_structure": "a calculated one from the Alexandria database"}, "ground_state": {"method": "r²SCAN", "program": "our DFT code", "energy_above_hull_meV_per_atom": 54, "magnetic_order": "none"}, "run_times": {"this_property": ["Our DFT code, r²SCAN single point with Bader charges (10 atoms, 594 k-points): 20 s on 16 vCPUs (AMD EPYC)."]}}